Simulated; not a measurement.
{"step": "SiCl2OC(CH3)(CHC(CH3)(O))* → acac* + SiCl2*", "abbreviations": {"acac": "acetylacetonate, C5H7O2"}, "face": "CsCl-type RuSi(110)", "about": "Part of a network of reactions for the thermal atomic layer deposition of RuSi on itself. The slab was cut from the crystal at rev-vdW-DF2's lattice (a = 2.931 Å), and is 6.3 Å thick, with its lowest 50% of atoms held and Ru and Si outermost. In rev-vdW-DF2 it had the lowest surface energy of 8 endings of 5 low-index faces that aren't polar, each in its smallest cell, at chemical potentials midway between those of the film's equilibria with its two neighbouring solids. In rev-vdW-DF2's tests of this slab with Cl, CO and an adatom, a finer k-mesh than the energies' moved an energy of adsorption by up to 0.03 eV (1.5%), a wider cell (where the site was the same) by 0.02 eV (1.1%), and more held layers by 0.04 eV (2.2%), where the percentages are of those energies' mean size. The film is taken to be this form of the crystal, though it may grow in another, or be amorphous.", "method": "Plane-wave PAW DFT in our DFT code. rev-vdW-DF2 made the structures and vibrations, from starts that learned potentials proposed, and r²SCAN+rVV10, optB88-vdW and RPBE are single points on those structures. optB88-vdW is close kin to rev-vdW-DF2, so their agreement shows little, and RPBE has no dispersion, so it binds large fragments too weakly. A star marks what is adsorbed. Each fragment is alone in its cell on a clean face, where a film that grows is crowded and rough. Energies are electronic, with no zero-point energy unless they say so. The slab is Ru56Si56, with its lowest 56 atoms held, in a cell of 1.70 nm² by 25 Å, with a dipole correction. Its k-mesh is 2×2 shifted for structures and 3×3 for energies, which are extrapolated from a Gaussian smearing of 0.2 eV. Each energy had a search for lower electronic states. rev-vdW-DF2's also tested for a magnet, and the other methods have spin only where it found one. Wavenumbers are with the slab held still, so by the reduced mass the stretch of a bond to one of its atoms is too low, by up to about half where that atom is much the lighter. Reactants and products are each at their lowest found, and apart, from runs that aren't among those timed here. Atoms count as bonded within 1.22 times the sum of their covalent radii plus 0.1 Å, and hollows of different stacking aren't told apart.", "search": "The learned potential PET-MAD began 18 scans and 40 guesses with the bonds half made, and refined the lowest, which it also tried at 24 other places. Another learned potential climbed from 32 copies of the lowest tops. DFT tried 4 of the lowest paths, and a lower one may exist. Moves between sites and conformers are taken to be faster than the step. One calculator jumped between all these structures, which is the likely cause of any warning on its trajectory's energy.", "known_errors": ["Against 15 barriers of small molecules on Ru, Rh, Ir and NiAl, derived from measurements (three are those of functionals that match molecular beams, one of them RPBE), the mean absolute error was 0.41 eV (46% of the mean size) in rev-vdW-DF2, 0.50 (55%) in r²SCAN+rVV10, 0.35 (39%) in optB88-vdW and 0.16 (18%) in RPBE. On average rev-vdW-DF2 put the 7 from the gas 0.56 eV (77%) too low, the 5 splittings on the surface 0.29 eV (31%) too low and the 3 recombinations 0.28 eV (22%) too high. In rev-vdW-DF2, 29 differences between them of over 0.2 eV (0.87 on average) were 58% off, and 86% had the right sign. So rev-vdW-DF2 missed our pass mark (0.2 eV and 25%, with differences under 50% off and 85% right in sign). RPBE met it. Trends between faces are barely tested. No measured case had a halogen, a precursor or a large ligand, or was on Mo or a silicide.", "A random 162 steps were searched again on PET-MAD alone, about three times as hard and from another seed. In rev-vdW-DF2 its top was over 0.1 eV lower (about 14% of a typical barrier) in 24, and that much higher in 11. Only 10 of the lower ones were converged saddles that lead to the products, and those were at most 0.5 eV lower.", "As a test of the program alone, VASP made r²SCAN+rVV10 single points on the same structures for 1099 steps of smaller fragments without spin. Its barriers differed from our DFT code's by a mean 0.004 eV (0.6% of their mean size), and by at most 0.03."], "outcome": "The top is a saddle that was converged on DFT's forces, with a negative curvature along its mode. DFT relaxations from its two sides gave the structures before and after it. Those could stop at 0.05 eV/Å, so either may be a shelf and no true minimum.", "top_above_the_reactants_eV": {"rev-vdW-DF2": 1.1, "r²SCAN+rVV10": 1.23, "optB88-vdW": 1.09, "RPBE": 1.09, "range": "0.14 eV, 12% of their mean size (0.14 eV without RPBE)"}, "reaction_energy_eV": {"rev-vdW-DF2": 0.64, "r²SCAN+rVV10": 0.77, "optB88-vdW": 0.6, "RPBE": 0.41, "range": "0.36 eV, 60% of their mean size (0.17 eV without RPBE)", "signs": "agree"}, "rates": {"about": "By transition-state theory, at kT/h over the highest in free energy of the top and the two sides, with no tunnelling, diffusion or count of equivalent paths. Where two fragments meet, a constant is per site, and is to be multiplied by both coverages. The adsorbate's atoms vibrate harmonically on a rigid slab, with imaginary modes and those under 50 cm⁻¹ raised to that, which understates the entropy of what is loosely bound.", "°C": [200, 300, 400], "forward": {"rev-vdW-DF2_zero_point_change_to_the_top_eV": -0.02, "rev-vdW-DF2_prefactor_over_the_top_at_300_°C_per_s": "5.1e+12", "log10_rate_constant_per_s": {"rev-vdW-DF2": [1.2, 3.2, 4.7], "r²SCAN+rVV10": [-0.2, 2.1, 3.7], "optB88-vdW": [1.3, 3.3, 4.7], "RPBE": [1.3, 3.3, 4.8], "range": [1.5, 1.2, 1.1], "range_without_RPBE": [1.5, 1.2, 1.0]}}, "backward": {"rev-vdW-DF2_zero_point_change_to_the_top_eV": -0.01, "rev-vdW-DF2_prefactor_over_the_top_at_300_°C_per_s": "1.7e+12", "log10_rate_constant_per_s": {"rev-vdW-DF2": [7.3, 8.2, 8.8], "r²SCAN+rVV10": [7.4, 8.3, 8.9], "optB88-vdW": [7.0, 7.9, 8.6], "RPBE": [5.0, 6.3, 7.2], "range": [2.4, 2.0, 1.7], "range_without_RPBE": [0.4, 0.4, 0.3]}}}, "in_rev-vdW-DF2": {"apart": {"SiCl2OC(CH3)(CHC(CH3)(O))*": "O to 1 Ru; C to 1 Ru (×2); Si to 1 Ru; Cl to 1 Ru", "acac*": "O to 1 Ru; C to 1 Ru (×2); O to 1 Si", "SiCl2*": "Si to 2 Ru and 2 Si"}, "along_the_path": {"before": {"eV_against_the_top_on_the_structures_mesh": -1.09, "parting_O14–Si15_Å": 1.7, "bonded": "O to 1 Ru; C to 1 Ru (×2); Si to 1 Ru; Cl to 1 Ru"}, "top": {"eV_against_the_top_on_the_structures_mesh": 0.0, "parting_O14–Si15_Å": 2.93, "bonded": "O to 1 Ru; C to 1 Ru (×2); O to 1 Si; Si to 1 Ru and 1 Si; Cl to 1 Ru"}, "after": {"eV_against_the_top_on_the_structures_mesh": -0.02, "parting_O14–Si15_Å": 3.21, "bonded": "O to 1 Ru; C to 1 Ru (×2); O to 1 Si; Si to 1 Ru and 1 Si; Cl to 1 Ru"}}, "at_the_top": {"bonds_to_the_slab_Å": {"O6–Ru(s)": [2.19], "C7–Ru(s)": [2.25], "C9–Ru(s)": [2.3], "O14–Si(s)": [1.76], "Si15–Ru(s)": [2.26], "Si15–Si(s)": [2.72], "Cl17–Ru(s)": [2.73]}, "own_bonds_Å": {"C1–C5": 1.5, "C5–O6": 1.25, "C5–C7": 1.47, "C7–C9": 1.45, "C9–C10": 1.51, "C9–O14": 1.39, "Si15–Cl16": 2.07, "Si15–Cl17": 2.13}, "bader_charge_e": -0.82, "bader_charges_e": {"C1": 0.0, "C5": 0.87, "O6": -1.1, "C7": -0.14, "C9": 0.43, "C10": 0.03, "O14": -1.3, "Si15": 1.57, "Cl16": -0.72, "Cl17": -0.67}, "work_function_eV": {"clean": 5.13, "with_it": 4.46}, "d_band_centre_of_the_bonded_atoms_when_clean_eV": -1.32, "largest_move_of_a_slab_atom_Å": 0.44, "wavenumbers_cm-1": "30i 48 59 82 90 107 115 120 136 139 142 191 216 228 238 252 279 354 384 438 441 498 543 574 613 640 795 882 924 958 981 993 1006 1113 1181 1229 1329 1348 1355 1403 1407 1415 1432 1557 2917 2935 2985 2994 3025 3044 3061", "structure_Å": "C1 0.00 0.00 3.88; H2 -0.25 1.06 3.68; H3 -0.91 -0.54 4.16; H4 0.73 -0.01 4.70; C5 0.58 -0.58 2.62; O6 -0.03 -1.50 2.05; C7 1.88 -0.05 2.19; H8 2.13 0.91 2.63; C9 2.99 -0.99 2.16; C10 4.22 -0.65 2.95; H11 4.03 -0.93 4.01; H12 4.46 0.42 2.90; H13 5.10 -1.22 2.62; O14 2.71 -2.35 2.15; Si15 4.77 -4.42 2.00; Cl16 5.88 -4.37 3.74; Cl17 2.98 -5.41 2.60; Ru(s) 0.23 -1.94 -0.09; Ru(s) 2.56 -0.19 0.04; Si(s) 2.60 -2.72 0.44; Si(s) 5.06 -6.17 -0.06; Ru(s) 4.94 -3.56 -0.08; Ru(s) 2.54 -5.23 -0.08"}}, "notes": ["Whatever has over nine atoms other than H is in a wider cell than the rest. Each energy is taken against its own cell's clean slab."], "run_times": ["a search for a fragment's poses with the learned potential PET-MAD (129 atoms): 867 s on 16 vCPUs (Intel Xeon).", "a search for a step's saddles with the learned potential PET-MAD (129 atoms): 1,596 s on 16 vCPUs (AMD EPYC).", "rev-vdW-DF2 search for a saddle and its ends in our DFT code, with the learned potential PET-MAD choosing the steps, 2 runs (129 atoms): 756 to 1,831 s each on 16 vCPUs (AMD EPYC, Intel Xeon).", "rev-vdW-DF2 relaxation of a slab in our DFT code (112 atoms): 51 s on 16 vCPUs (AMD EPYC).", "rev-vdW-DF2 single point on a slab in our DFT code, with a search for lower electronic states, 3 runs (112 to 129 atoms): 32 to 1,178 s each on 16 vCPUs (AMD EPYC, Intel Xeon).", "r²SCAN+rVV10 single point on a slab in our DFT code, with a search for lower electronic states, 2 runs (112 to 129 atoms): 232 to 470 s each on 16 vCPUs (AMD EPYC, Intel Xeon).", "optB88-vdW single point on a slab in our DFT code, with a search for lower electronic states, 2 runs (112 to 129 atoms): 64 to 151 s each on 16 vCPUs (AMD EPYC).", "RPBE single point on a slab in our DFT code, with a search for lower electronic states, 2 runs (112 to 129 atoms): 51 to 79 s each on 16 vCPUs (AMD EPYC).", "searches for saddles and their ends with a learned potential, and not DFT (129 atoms): 33 s on one shared H100.", "rev-vdW-DF2 force constants of an adsorbate by finite differences in our DFT code, 3 runs (129 atoms): 894 to 2,441 s each on 16 vCPUs (AMD EPYC, Intel Xeon)."]}